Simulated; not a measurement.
{"formula": "YCrW2O8", "space_group": "P2/c", "property": "effective masses", "method": {"name": "r²SCAN+U without spin–orbit coupling or phonons, as the bare bands' conductivity masses, averaged over each edge's carriers at 300 K", "program": "The DFT code and BoltzTraP2 26.3.1"}, "notes": ["A carrier's mass is the harmonic mean over directions.", "The distance to the next band is the least at one k-point, among the states within 0.1 eV of the edge.", "A density-of-states mass is that of one band with both spins which would hold as many carriers.", "Spin–orbit coupling on its heavy atoms can change the masses markedly.", "The moments are held in their order, which a real crystal may have lost at 300 K. Another order, even of nearly the same energy, can halve or double a heavy mass.", "These masses can depend strongly on the U, and with the same U two codes differed by a quarter in one of our tests. Real carriers in such a crystal may hop as small polarons, which are left out.", "Coordinates of k are in the reciprocal axes of the conventional cell.", "The remaining notes are on the crystal's structure and ground state.", "The gap in r²SCAN+U may be too narrow, but a U on Mo or W can also open a gap in a crystal that is really a metal.", "The magnetic orders were compared without spin–orbit coupling, which is strong on W, and can change which is lowest.", "r²SCAN+U can choose the wrong magnetic order, or give one to a crystal that really has none."], "caution": "Some of these results are doubtful; see the notes after them.", "values": {"electron_mass_mₑ": 1.5, "electron_masses_by_direction_mₑ": {"at 25° from [101]": 1.2, "at 17° from [10−1]": 1.6, "along b": 2.0}, "electron_density_of_states_mass_mₑ": 1.4, "effective_density_of_conduction_states_at_300_K_per_cm3": 4.4e+19, "conduction_bottom_at": "near k = (0.22, 0, −0.61)", "distance_to_the_next_conduction_band_of_its_spin_eV": 0.27, "distance_to_the_conduction_bottom_of_the_other_spin_eV": 1.01, "hole_mass_mₑ": 3.1, "hole_masses_by_direction_mₑ": {"at 28° from [101]": 1.4, "along b": 6.9, "at 13° from [10−1]": 8.7}, "hole_density_of_states_mass_mₑ": 3.5, "effective_density_of_valence_states_at_300_K_per_cm3": 1.7e+20, "valence_top_at": "near k = (0.17, 0.5, −0.3)", "distance_to_the_next_valence_band_of_its_spin_eV": 0.12, "distance_to_the_valence_top_of_the_other_spin_eV": 2.31}, "structure": {"cell": {"a": 5.201, "b": 5.598, "c": 10.793, "beta": 116.23}, "sites": [["Y", "2e", 0, 0.1704, 0.25], ["Cr", "2f", 0.5, 0.8261, 0.25], ["W", "4g", 0.2441, 0.3333, 0.9965], ["O", "4g", 0.1765, 0.3992, 0.616], ["O", "4g", 0.2555, 0.1082, 0.1252], ["O", "4g", 0.2773, 0.1474, 0.8565], ["O", "4g", 0.3288, 0.3802, 0.4083]], "relaxed_in": "r²SCAN+U (U = 1 eV on Cr and 3 eV on W)", "starting_structure": "a calculated one from the Materials Project"}, "ground_state": {"method": "r²SCAN+U", "program": "dft", "energy_above_hull_meV_per_atom": 82, "magnetic_order": "ferromagnetic"}, "notes_on_the_results": {"notes": ["The remaining notes are on the crystal's structure and ground state.", "A U works against bonds between atoms of Mo or W, and favours moments in their place. In this crystal, atoms of Mo or W have moments, and their polyhedra share edges or faces. Not all such neighbours really bond. But if these do, their moments, their couplings and the gap may be false, and a form with shorter bonds may be more stable. An oxide may also seem much more stable than it is: of 36 with such moments, the U lowered the energy above the hull in 28, and by over 100 meV per atom in 11."], "on_the_method": {"known_error": "We have no test on magnets or on bands as narrow as its holes', whose masses depend strongly on the functional and the U, and whose real carriers often hop as small polarons."}}, "run_times": {"this_property": ["r²SCAN+U single point with band energies, 7 runs (24 atoms, 168 k-points, spin-polarised): from 24 s (bands at 12 k-points) to 1.8 min (bands at 320 k-points) on 16 vCPUs (AMD EPYC), summing to 6.5 min.", "BoltzTraP2, band interpolation and Boltzmann transport (24 atoms, 6 bands, 564 irreducible k-points): 19 s on 4 vCPUs (Intel Xeon).", "Together these used 1.7 vCPU-hours."]}}